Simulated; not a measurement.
{"material": "amorphous La₀.₈Sc₀.₂O₁.₅ on 4H-SiC", "family": "amorphous insulators on GaN and silicon carbide", "design": {"channel": "4H-SiC", "host": "La", "guest": "Sc", "share": 0.2, "nitrogen": 0}, "what": "one cell of amorphous La₀.₈Sc₀.₂O₁.₅", "formula": "La32Sc8O60", "method": "Quenched from the melt with the learned potential PET-MAD, which also gave the vibrations, and relaxed with its cell in r²SCAN (our DFT code). The gap with vibrations is from one snapshot, so its difference from the gap at rest is noisy. A gap is at Γ. It passes over one filled level for every 20 anions, and up to as many empty ones that are spread over fewer than ten atoms. The optical permittivity is from r²SCAN in VASP.", "check_against_measurements": {"summary": "Barriers for holes were compared with 18 photoemission values from three groups, mostly of simple oxides on GaN. A change of insulator within one group's values was 0.63 eV off, against 1.03 eV for predicting no change, but among the metal oxides alone it was hardly better than predicting no change. Barriers for electrons failed the same check (1.6 eV off, no better than no change), and oxynitrides, the interface's own dipole and the other properties are unchecked.", "properties": {"barrier for holes": {"bar": "missed, with an error in a change of 0.63 eV, where 0.5 was allowed and predicting no change gives 1.03", "least_change_taken_as_resolved": "0.65 eV"}}, "failed": {"barrier for electrons": "an error in a change of 1.63 eV, against a bar of 0.50 and 1.60 for predicting no change"}}, "caveats": ["The hybrid's gaps of these glasses can miss those of real films by about 2 eV either way. Silica's is 9.9 eV against a measured 8.9 (Afanas'ev and Stesmans, 2000), and MgO's barriers on GaN are 2.3 eV for holes and 0.1 for electrons, against a measured 1.2 and 2.8 (Supardan and colleagues, 2019)."], "caution": "Some of these results are doubtful; see the notes after them.", "quench_ps": 14.1, "partly_crystallised": true, "density_g_cm3": 5.463, "optical_permittivity_zz": 4.078, "gap_ev": {"r2scan": 3.687, "hse06": 4.658, "dielectric_dependent_pbe0": 5.355, "dielectric_dependent_pbe0_with_vibrations": 5.003}, "cations": {"La": {"anions_around": 6.281, "median_bond_angstrom": 2.47}, "Sc": {"anions_around": 4.75, "median_bond_angstrom": 2.042}}, "largest_force_left_ev_angstrom": 0.02, "structure_from_learned_potential": {"lattice_angstrom": [[12.059, 0.0, 0.0], [0.0, 12.059, 0.0], [0.0, 0.0, 12.059]], "sites_fractional": [["O", 0.3533, 0.8246, 0.8803], ["La", 0.0405, 0.4378, 0.753], ["La", 0.3166, 0.7882, 0.0751], ["O", 0.7353, 0.1923, 0.2247], ["La", 0.2787, 0.091, 0.2417], ["O", 0.8195, 0.7471, 0.7066], ["Sc", 0.5581, 0.9437, 0.5786], ["La", 0.773, 0.2583, 0.5813], ["O", 0.016, 0.2695, 0.8525], ["Sc", 0.7404, 0.1728, 0.0574], ["La", 0.5095, 0.4567, 0.4912], ["O", 0.9057, 0.4182, 0.5803], ["O", 0.7434, 0.2371, 0.8975], ["O", 0.3153, 0.5987, 0.7398], ["O", 0.7185, 0.7959, 0.9359], ["La", 0.3171, 0.2873, 0.7232], ["O", 0.1955, 0.6639, 0.964], ["O", 0.118, 0.0627, 0.9385], ["La", 0.2616, 0.9923, 0.5432], ["O", 0.5301, 0.3983, 0.0698], ["O", 0.5943, 0.8804, 0.7199], ["La", 0.7447, 0.0438, 0.3515], ["O", 0.344, 0.5647, 0.463], ["O", 0.0521, 0.9392, 0.5323], ["O", 0.421, 0.8749, 0.512], ["O", 0.2065, 0.3907, 0.8611], ["O", 0.4543, 0.4248, 0.3046], ["O", 0.8648, 0.4608, 0.8449], ["O", 0.8668, 0.9083, 0.2635], ["La", 0.1572, 0.2449, 0.9906], ["La", 0.0903, 0.5984, 0.1164], ["La", 0.4948, 0.5658, 0.1733], ["O", 0.6527, 0.0916, 0.5422], ["O", 0.4642, 0.1165, 0.3545], ["O", 0.4372, 0.0703, 0.6313], ["O", 0.3388, 0.1752, 0.8981], ["La", 0.4687, 0.895, 0.3272], ["O", 0.1582, 0.7632, 0.1828], ["La", 0.5535, 0.2718, 0.2482], ["Sc", 0.8825, 0.3181, 0.9366], ["O", 0.1909, 0.1582, 0.6556], ["O", 0.891, 0.6525, 0.0757], ["O", 0.2969, 0.5293, 0.1277], ["La", 0.3318, 0.5183, 0.9305], ["La", 0.7599, 0.8179, 0.1219], ["O", 0.6234, 0.9242, 0.2047], ["Sc", 0.2495, 0.5547, 0.5918], ["La", 0.8547, 0.6618, 0.874], ["La", 0.0392, 0.9802, 0.3468], ["O", 0.9263, 0.1684, 0.6406], ["La", 0.0698, 0.2322, 0.5153], ["La", 0.6394, 0.4087, 0.8669], ["O", 0.6147, 0.2934, 0.4356], ["La", 0.9799, 0.777, 0.6139], ["O", 0.2086, 0.9286, 0.7251], ["O", 0.7543, 0.0108, 0.0315], ["La", 0.98, 0.0055, 0.0425], ["Sc", 0.5478, 0.0012, 0.0744], ["O", 0.1668, 0.4104, 0.6032], ["O", 0.3972, 0.9654, 0.1368], ["O", 0.9175, 0.1377, 0.3829], ["O", 0.4176, 0.3068, 0.5641], ["La", 0.244, 0.7157, 0.3621], ["La", 0.0476, 0.0666, 0.756], ["O", 0.1837, 0.1217, 0.41], ["O", 0.562, 0.1662, 0.0657], ["La", 0.2451, 0.403, 0.2618], ["O", 0.646, 0.8825, 0.4386], ["La", 0.0057, 0.5168, 0.4351], ["La", 0.544, 0.7439, 0.8501], ["Sc", 0.8065, 0.5315, 0.155], ["La", 0.2, 0.7476, 0.7915], ["La", 0.7303, 0.7189, 0.3925], ["La", 0.7349, 0.9618, 0.8362], ["O", 0.9153, 0.1876, 0.054], ["O", 0.2553, 0.9182, 0.3487], ["O", 0.0949, 0.0819, 0.1831], ["O", 0.6887, 0.6429, 0.2091], ["La", 0.3782, 0.0032, 0.8177], ["O", 0.8035, 0.3876, 0.0754], ["O", 0.6465, 0.5968, 0.498], ["La", 0.9399, 0.287, 0.2301], ["O", 0.1391, 0.5651, 0.3029], ["O", 0.8889, 0.4826, 0.2821], ["O", 0.8837, 0.6676, 0.4888], ["O", 0.4078, 0.7301, 0.248], ["La", 0.7668, 0.5577, 0.6393], ["O", 0.1376, 0.6666, 0.5412], ["O", 0.9247, 0.946, 0.8576], ["O", 0.0742, 0.3467, 0.3617], ["O", 0.4516, 0.3676, 0.8585], ["Sc", 0.4404, 0.2659, 0.0016], ["O", 0.09, 0.3775, 0.1228], ["O", 0.5425, 0.955, 0.9216], ["Sc", 0.5062, 0.1771, 0.5081], ["O", 0.6668, 0.5912, 0.8181], ["O", 0.6667, 0.3918, 0.6705], ["O", 0.0246, 0.6431, 0.7673], ["O", 0.328, 0.2571, 0.1306], ["O", 0.4636, 0.6572, 0.0044]]}, "structure_after_r2scan": {"lattice_angstrom": [[11.756, 0.256, 0.055], [0.256, 12.027, -0.239], [0.055, -0.239, 12.404]], "sites_fractional": [["O", 0.3336, 0.8381, 0.9056], ["La", 0.0205, 0.3974, 0.7422], ["La", 0.3023, 0.7916, 0.086], ["O", 0.7409, 0.1745, 0.2122], ["La", 0.2731, 0.105, 0.2469], ["O", 0.8038, 0.7568, 0.7192], ["Sc", 0.5541, 0.9389, 0.5732], ["La", 0.7828, 0.2588, 0.5513], ["O", 0.0136, 0.2526, 0.8661], ["Sc", 0.7479, 0.1405, 0.0515], ["La", 0.513, 0.4556, 0.4866], ["O", 0.9022, 0.4266, 0.5595], ["O", 0.7388, 0.2443, 0.9234], ["O", 0.2976, 0.6255, 0.769], ["O", 0.7186, 0.7716, 0.9366], ["La", 0.3281, 0.2817, 0.7218], ["O", 0.1649, 0.6864, 0.9803], ["O", 0.1384, 0.0468, 0.9318], ["La", 0.2565, 0.9904, 0.543], ["O", 0.5423, 0.3875, 0.0847], ["O", 0.5679, 0.8857, 0.72], ["La", 0.7387, 0.0415, 0.3511], ["O", 0.3552, 0.5742, 0.5239], ["O", 0.0498, 0.9375, 0.5294], ["O", 0.4182, 0.8643, 0.5026], ["O", 0.1992, 0.382, 0.848], ["O", 0.4465, 0.4354, 0.3037], ["O", 0.8564, 0.4433, 0.8592], ["O", 0.8547, 0.889, 0.2865], ["La", 0.1717, 0.2354, 0.9807], ["La", 0.0743, 0.6473, 0.1486], ["La", 0.4963, 0.5643, 0.1651], ["O", 0.6552, 0.0871, 0.5375], ["O", 0.4598, 0.1107, 0.3496], ["O", 0.4339, 0.0699, 0.6173], ["O", 0.362, 0.1718, 0.89], ["La", 0.4689, 0.8962, 0.3209], ["O", 0.0926, 0.8353, 0.1571], ["La", 0.5546, 0.2689, 0.2388], ["Sc", 0.8836, 0.3132, 0.9635], ["O", 0.1887, 0.165, 0.6562], ["O", 0.8915, 0.6504, 0.0622], ["O", 0.2793, 0.5411, 0.1186], ["La", 0.3017, 0.5256, 0.9284], ["La", 0.7617, 0.8195, 0.1139], ["O", 0.6181, 0.9355, 0.1906], ["Sc", 0.2312, 0.5659, 0.6299], ["La", 0.8595, 0.6392, 0.8694], ["La", 0.0456, 0.9568, 0.3416], ["O", 0.9421, 0.2108, 0.6496], ["La", 0.0776, 0.2455, 0.5071], ["La", 0.6444, 0.3995, 0.8321], ["O", 0.6166, 0.2806, 0.4208], ["La", 0.9788, 0.7888, 0.6277], ["O", 0.2197, 0.9299, 0.7194], ["O", 0.7975, 0.9806, 0.0126], ["La", 0.0095, 0.9865, 0.0432], ["Sc", 0.5228, 0.9976, 0.0727], ["O", 0.1636, 0.4169, 0.6057], ["O", 0.3766, 0.9652, 0.1443], ["O", 0.9038, 0.1537, 0.3983], ["O", 0.427, 0.3079, 0.5672], ["La", 0.2829, 0.7096, 0.4112], ["La", 0.0478, 0.0767, 0.7554], ["O", 0.185, 0.1184, 0.4107], ["O", 0.566, 0.1526, 0.0602], ["La", 0.2393, 0.4119, 0.2408], ["O", 0.6415, 0.8814, 0.4291], ["La", 0.0178, 0.5349, 0.4391], ["La", 0.5294, 0.7336, 0.8578], ["Sc", 0.818, 0.5433, 0.1578], ["La", 0.1702, 0.7784, 0.8215], ["La", 0.7507, 0.7189, 0.3773], ["La", 0.7462, 0.9154, 0.8249], ["O", 0.9199, 0.1701, 0.0523], ["O", 0.2463, 0.9044, 0.35], ["O", 0.0814, 0.0865, 0.1965], ["O", 0.6829, 0.6458, 0.1985], ["La", 0.3873, 0.9934, 0.8114], ["O", 0.8419, 0.3871, 0.1123], ["O", 0.6529, 0.5943, 0.4778], ["La", 0.9508, 0.2574, 0.2267], ["O", 0.1597, 0.5953, 0.3151], ["O", 0.9093, 0.5826, 0.2817], ["O", 0.8824, 0.6785, 0.5053], ["O", 0.4056, 0.7276, 0.2502], ["La", 0.7607, 0.5712, 0.6238], ["O", 0.1378, 0.6754, 0.5465], ["O", 0.9616, 0.9086, 0.8088], ["O", 0.0789, 0.3584, 0.3547], ["O", 0.4507, 0.3779, 0.868], ["Sc", 0.4566, 0.2695, 0.9989], ["O", 0.101, 0.3452, 0.1221], ["O", 0.5456, 0.9312, 0.931], ["Sc", 0.5071, 0.1739, 0.4996], ["O", 0.6594, 0.5847, 0.8044], ["O", 0.6662, 0.395, 0.6452], ["O", 0.0217, 0.6215, 0.7514], ["O", 0.3426, 0.2532, 0.1274], ["O", 0.4499, 0.6554, 0.0043]]}, "notes_on_the_results": {"known_limit": "Against 12 measured cases on GaN and SiC, ten of this method's conduction edges were within about 0.8 eV, as often high as low. MgO's was about 3 eV too low, and that of an oxide of Al and Ti 1.5 eV too high. So a change in the barrier for electrons between insulators was no better than predicting none. "}, "run_times": ["r²SCAN and HSE06 on the channel's crystal in our DFT code (8 atoms): 8 s on 16 vCPUs (Intel Xeon).", "melt, quench and vibrations of the glass with PET-MAD, 6 runs (100 atoms): 1,864 to 2,225 s each on 4 vCPUs (AMD EPYC).", "r²SCAN relaxation of the glass in our DFT code, 6 runs (100 atoms): 293 to 573 s each on 16 vCPUs (AMD EPYC, Intel Xeon).", "levels of the glass in our DFT code, once with HSE06 and twice with dielectric-dependent PBE0, 6 runs (100 atoms): 297 to 589 s each on 16 vCPUs (AMD EPYC, Intel Xeon).", "melt and quench of the insulator on the channel with PET-MAD, 10 runs (265 atoms): 746 to 1,531 s each on 16 vCPUs (AMD EPYC, Intel Xeon).", "r²SCAN relaxation of the stack in our DFT code, 10 runs (361 atoms): 221 to 709 s each on 16 vCPUs (AMD EPYC, Intel Xeon)."]}